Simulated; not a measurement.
{"formula": "Ti3Te2Se2", "space_group": "C2/m", "property": "magnetic moments under pressure", "method": {"name": "r²SCAN, from cells of slightly less and more volume with the shape and atoms relaxed, at 0 K", "program": "dft", "known_error": "In our tests of r²SCAN on three strongly magnetic metals, the net moment's fall with pressure was within 12% of the measured one in two of them, but three times too small in YFe₂, and in 29 crystals whose d ln m/d ln V was 1 or more, another meta-GGA found no magnetic order in half, and typically differed by a factor of two in the rest."}, "notes": ["The values leave out spin–orbit coupling.", "The remaining notes are on the crystal's structure and ground state.", "Without a U, r²SCAN can turn an insulating sulfide or selenide with moments into a metal, as r²SCAN did GaV₄S₈ in our tests, though most such metals had no gap in HSE06 either.", "r²SCAN can give a metal moments that are too large, or that the real one lacks, and can choose the wrong order."], "values": {"log_moment_slope_with_log_volume": 1.94, "hydrostatic_bulk_modulus_GPa": 52.2}, "structure": {"cell": {"a": 13.972, "b": 3.782, "c": 6.778, "beta": 117.04}, "sites": [["Ti", "2a", 0, 0, 0], ["Ti", "4i", 0.2538, 0, 0.1929], ["Te", "4i", 0.3666, 0, 0.6886], ["Se", "4i", 0.1168, 0, 0.7886]], "relaxed_in": "r²SCAN", "starting_structure": "a calculated one from the Materials Project"}, "ground_state": {"method": "r²SCAN", "program": "dft", "energy_above_hull_meV_per_atom": 0, "magnetic_order": "ferrimagnetic"}, "notes_on_the_results": {"notes": ["With 2% less and more volume (steps of 0.02 in ln V), and the shape and atoms relaxed, in the same magnetic order, the pressure changes by +1.09 and −1.00 GPa, which is a bulk modulus of 52.2 GPa. Each 1% of volume changes a by 0.36%, b by 0.28% and c by 0.31%, and the angles too.", "The integral of the spin density's size, which is 0.46 μB per atom, changes by −4.09% when squeezed and by +3.66% when stretched, so d ln m/d ln V is 1.94. The net moment changes by −0.031 and +0.028 μB per formula unit."]}, "run_times": {"this_property": ["r²SCAN relaxation in a fixed cell, 7 runs (7 atoms, 540 k-points, spin-polarised): from 35 s (3 steps) to 64 s (5 steps) on 16 vCPUs (AMD EPYC), summing to 5.6 min."]}}